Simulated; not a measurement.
{"formula": "SrCuScSeS2", "space_group": "Cmcm", "property": "dielectric response", "method": {"name": "r²SCAN perturbation theory, at 0 K", "program": "dft", "known_error": "In our tests against measurements, in r²SCAN, electronic permittivities over 5, in transition metals' compounds, were typically 16% too high (12 crystals), and static ones under 20 in those compounds were 13% off (10, mostly measured at room temperature)."}, "notes": ["In our tests on crystals that have gaps under 1.5 eV and no Pb or Bi, the electronic permittivity was up to 40% off.", "Our six compounds of Cu had electronic permittivities 15 to 38% too high.", "The indices and the reflectance, at normal incidence, hold well below the gap and above the vibrations, and the polarisability is by Clausius and Mossotti's relation. A single permittivity is a mean over directions, and the single index and the reflectance follow from the mean electronic permittivity. The principal indices are listed lowest first, and the birefringence is their spread.", "Tensors have x along a and y in the plane of a and b, and a Born tensor is that of the atom at its site's listed position, with a row for each direction of the field.", "The listed frequencies are harmonic, at Γ and transverse, with each degenerate set given once. Stability away from Γ wasn't calculated.", "The remaining notes are on the crystal's structure and ground state.", "r²SCAN puts Cu's and Ag's filled d levels too high, so such a compound's gap is typically 0.6 to 1.1 eV too narrow, and can close."], "caution": "Some of these results are doubtful; see the notes after them.", "structure": {"cell": {"a": 3.869, "b": 13.177, "c": 10.028}, "sites": [["Sr", "4c", 0, 0.2385, 0.25], ["Cu", "4c", 0, 0.5299, 0.25], ["Sc", "4a", 0, 0, 0], ["Se", "4c", 0, 0.9184, 0.25], ["S", "8f", 0, 0.3725, 0.562]], "relaxed_in": "r²SCAN", "starting_structure": "a calculated one from the Open Quantum Materials Database"}, "values": {"static_permittivity": 18.9, "electronic_permittivity": 6.98, "ionic_permittivity": 11.9, "refractive_index": 2.64, "principal_refractive_indices": [2.418, 2.708, 2.786], "birefringence": 0.368, "reflectance_below_the_gap": 0.203, "electronic_polarisability_Å3_per_formula_unit": 20.3, "static_permittivity_tensor": [[20.6, 0, 0], [0, 12.4, 0], [0, 0, 23.7]], "electronic_permittivity_tensor": [[7.33, 0, 0], [0, 5.84, 0], [0, 0, 7.76]], "born_charges_e": [{"site": "Sr", "mean": 2.83, "tensor": [[2.55, 0, 0], [0, 3.59, 0], [0, 0, 2.36]]}, {"site": "Cu", "mean": 0.21, "tensor": [[0.28, 0, 0], [0, 0.3, 0], [0, 0, 0.05]]}, {"site": "Sc", "mean": 3.91, "tensor": [[4.73, 0, 0], [0, 2.05, 0.03], [0, 0.09, 4.96]]}, {"site": "Se", "mean": -2.2, "tensor": [[-1.71, 0, 0], [0, -1.75, 0], [0, 0, -3.14]]}, {"site": "S", "mean": -2.38, "tensor": [[-2.92, 0, 0], [0, -2.09, 0.28], [0, 0.45, -2.11]]}], "infrared_active_frequencies_cm-1": [48, 90, 114, 117, 125, 139, 151, 185, 188, 193, 194, 228, 248, 281, 288, 312], "permittivity_that_each_adds": [1.78, 0.29, 0.2, 0.0, 0.68, 0.69, 1.04, 3.59, 0.0, 2.11, 0.56, 0.08, 0.53, 0.01, 0.38, 0.01], "other_optical_frequencies_cm-1": [64, 69, 79, 96, 108, 108, 131, 160, 182, 187, 190, 194, 201, 251, 270, 286, 288], "highest_polar_longitudinal_frequency_cm-1": 327}, "ground_state": {"method": "r²SCAN", "program": "dft", "energy_above_hull_meV_per_atom": 24, "magnetic_order": "none"}, "notes_on_the_results": {"notes": ["The k-mesh may be coarse for the vibrations. It wasn't refined further, since a small error in their forces would change the static permittivity by under 4%.", "The least direct gap is only 1.17 eV in r²SCAN, whose gaps are usually too narrow, so the electronic permittivity and the figures that grow with it may be too large. In our tests r²SCAN's ε∞ was 7% above measurement in GaAs, but 29% in Cu₂O, whose band edge has d states.", "Of the 11.9 that the ions add to the mean permittivity, 3.59 comes from the vibration at 185 cm⁻¹ (kinetic energy 34% S, 30% Sc and 20% Se), 2.11 from that at 193 cm⁻¹ (68% Sc and 30% Se) and 1.78 from that at 48 cm⁻¹ (55% Sr, 13% Sc, 13% Se and 12% S). The polar vibrations' mean frequency, weighted by what each adds and taken over inverse squares, is 102 cm⁻¹.", "The lowest optical vibration's kinetic energy is 55% Sr, 13% Sc, 13% Se and 12% S, and the highest one's 61% S and 35% Sc.", "The structure's symmetry forbids piezoelectricity."]}, "run_times": {"this_property": ["r²SCAN DFPT Γ-point phonons, permittivity and Born charges with their ground state (12 atoms, 96 k-points, further k-points of its own for the field's response): 1.7 min on 16 vCPUs (AMD EPYC)."]}}